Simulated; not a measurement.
{"formula": "Ba3InB9O18", "space_group": "P6_3/m", "property": "Seebeck coefficient against doping and temperature", "of": {"carriers": "holes"}, "method": {"name": "Boltzmann equation at a constant relaxation time, on HSE06's bands with spin–orbit coupling, as our own script fitted them to its levels and r²SCAN's", "program": "The DFT code and BoltzTraP2 26.3.1", "known_error": "In our only tests with gaps over 1 eV in r²SCAN, on three oxides and TiCoSb, whose gaps reach 2.2 eV, it fell short of all 14 measured coefficients, typically by a third. Our checks add no k-points between the lines that a note describes, so a value can occasionally be off by several times what they show, above all where many bands cross near an edge, as in a supercell."}, "notes": ["Each mass is that of one parabolic band with as many holes and the same conductivity or Seebeck coefficient.", "While one sign of carrier conducts, the coefficient depends on how the relaxation time changes with energy, and not on its length. The second set of values has scattering in proportion to the density of states, which in doped crystals missed measurements by more, nearly always falling short, and sometimes had the wrong sign.", "Doping only moves the Fermi level in the static crystal's bands, which is crude at 10²¹ per cm³. Phonon drag and polarons are left out, and whether the crystal can be so doped or so heated isn't calculated.", "The remaining notes are on the crystal's structure and ground state.", "The gap in r²SCAN is typically 20 to 30% too narrow, by our tests."], "caution": "Some of these results are doubtful; see the notes after them.", "values": {"net_doping_per_cm3": [1e+18, 1e+19, 1e+20, 1e+21], "seebeck_coefficient_microvolt_per_K": {"300 K": [700, 502, 304, 109], "600 K": [758, 560, 362, 165], "900 K": [792, 593, 395, 198]}, "seebeck_coefficient_with_scattering_by_density_of_states_microvolt_per_K": {"300 K": [678, 480, 284, 104], "600 K": [748, 550, 352, 158], "900 K": [782, 583, 385, 187]}, "seebeck_coefficient_by_axis_microvolt_per_K": {"a": {"300 K": [700, 502, 304, 108], "600 K": [758, 559, 361, 165], "900 K": [791, 592, 394, 196]}, "c": {"300 K": [null, null, null, null], "600 K": [null, null, null, null], "900 K": [null, null, null, null]}}, "conductivity_over_relaxation_time_1e18_per_ohm_m_s": {"300 K": [0.0068, 0.068, 0.67, 5.6], "600 K": [0.0049, 0.049, 0.49, 4.3], "900 K": [0.0039, 0.039, 0.39, 3.5]}, "conductivity_over_relaxation_time_by_axis_1e18_per_ohm_m_s": {"a": {"300 K": [0.01, 0.1, 1.0, 8.3], "600 K": [0.0074, 0.073, 0.73, 6.4], "900 K": [0.0058, 0.058, 0.58, 5.3]}, "c": {"300 K": [null, null, null, null], "600 K": [null, null, null, null], "900 K": [null, null, null, null]}}, "fermi_level_below_the_valence_band_top_eV": {"300 K": [-0.16, -0.1, -0.04, 0.04], "600 K": [-0.36, -0.25, -0.12, 0.01], "900 K": [-0.59, -0.41, -0.23, -0.03]}, "conductivity_mass_in_electron_masses": {"300 K": [4.2, 4.2, 4.2, 5.0], "600 K": [5.7, 5.7, 5.8, 6.5], "900 K": [7.2, 7.2, 7.3, 8.0]}, "seebeck_mass_in_electron_masses": {"300 K": [5.0, 5.0, 4.9, 4.0], "600 K": [3.9, 3.9, 3.8, 3.5], "900 K": [3.4, 3.4, 3.3, 3.1]}, "highest_power_factor_over_relaxation_time_1e10_W_per_m_K2_s": {"300 K": 8.6, "600 K": 12, "900 K": 14}, "doping_at_that_power_factor_per_cm3": {"300 K": 4e+20, "600 K": 8e+20, "900 K": 1e+21}, "seebeck_coefficient_at_that_power_factor_microvolt_per_K": {"300 K": 182, "600 K": 188, "900 K": 198}, "gap_of_these_bands_eV": 6.78}, "structure": {"cell": {"a": 7.169, "c": 16.518}, "sites": [["Ba", "2a", 0, 0, 0.25], ["Ba", "4f", "1/3", "2/3", 0.1276], ["In", "2b", 0, 0, 0], ["B", "6h", 0.4945, 0.1153, 0.25], ["B", "12i", 0.1672, 0.446, 0.5788], ["O", "6h", 0.0839, 0.4155, 0.25], ["O", "6h", 0.4567, 0.2899, 0.25], ["O", "12i", 0.0067, 0.2438, 0.5796], ["O", "12i", 0.1208, 0.6147, 0.5783]], "relaxed_in": "r²SCAN", "starting_structure": "a calculated one from the Materials Project"}, "ground_state": {"method": "r²SCAN", "program": "dft", "energy_above_hull_meV_per_atom": 4, "magnetic_order": "none"}, "notes_on_the_results": {"notes": ["The bands are r²SCAN's, corrected by a fit to HSE06's own levels at 15 k-points. Near the edges the fit misses a point that is left out of it by about 6 meV, on average.", "The bands have a gap of 6.78 eV, against a gap of 5.65 eV in r²SCAN with spin–orbit coupling.", "The sums count the calculated bands' states within 1.2 eV of the band edges, with BoltzTraP2's limit on the Fermi function's argument (fd._FD_XMAX) set to 60. For the second set, our script finds the mean squared velocity at each energy in bins of 0.005 meV, on up to eight randomly shifted k-meshes.", "BoltzTraP2 interpolated the bands from 77 k-points that symmetry leaves distinct, and misses further points near the edges by about 3 meV. The crystal's lattice planes lie up to 16.5 Å apart, so each k-point near a band edge was put on a line of 12 across the zone, at right angles to those planes. As a check, the sums were repeated with lines of half as many, and with a Fourier series that is smoother from one line to the next, each time with other random shifts. That changes the given tables of Seebeck coefficients and conductivities by 5% or less, with a coefficient's size taken as at least 86 μV/K and at most 500. The values along an axis are null wherever it conducts under 2% as well as the best, since the fit's errors of a few meV can exceed the bands' own dispersion along it.", "The values without an axis are for grains of all orientations side by side. It can conduct under 5% as well along c as it does at best, so the coefficient there is of little use.", "The highest power factor is sought among the dopings of 10¹⁷ to 10²¹ per cm³ that give the coefficient the carriers' own sign, and leave the Fermi level within 0.5 eV of the gap. At 900 K it is still rising at one of those limits."]}, "run_times": {"this_property": ["r²SCAN+SOC single point with band energies, 4 runs (62 atoms, 32 k-points): from 27 s (bands at 9 k-points) to 3.0 min (bands at 43 k-points) on 16 vCPUs, summing to 6.0 min.", "Gaussian-process model of a hybrid's correction to the bands, 3 runs: 1 s each on 4 vCPUs (AMD EPYC), summing to 3 s.", "HSE06+SOC single point with band energies, 2 runs (62 atoms, 9 k-points, bands at 6 k-points, light settings): 26 to 34 min each on 8 vCPUs (Intel Xeon).", "r²SCAN+SOC single point with band energies, 2 runs (62 atoms, 32 k-points): 98 s (bands at 30 k-points) and 3.9 min (bands at 29 k-points) on 16 vCPUs (Intel Xeon).", "BoltzTraP2, band interpolation and Boltzmann transport, 3 runs (62 atoms, 34 bands): from 20 s (77 irreducible k-points) to 31 s (44 irreducible k-points) on 4 vCPUs (AMD EPYC), summing to 71 s.", "Together these used 11 vCPU-hours."]}}